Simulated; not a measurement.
{"material": "amorphous P₉Se₉₁", "nominal_atomic_percent": {"P": 9.0, "Se": 91.0}, "how_its_cells_were_made": "A learned potential (a NEP) cooled 6 melts of about 100 atoms (starting temperature 1200 K) at 0.7 K/ps, under 0.3 GPa, and another, PET-MAD, annealed them. VASP, in r²SCAN+rVV10 without spin, then relaxed each glass's atoms and volume at 0 K. The melts were cooled under a load, which was chosen to bring six trial glasses near their measured densities. So fast a quench leaves more disorder than a real glass has, and the composition may really crystallise or unmix.", "cell": "Number 4 of 6. One cell's values scatter about the glass's.", "atoms_in_the_cell": {"P": 8, "Se": 90}, "structure": {"method": "A learned potential's quench, last relaxed in r²SCAN+rVV10 by our DFT code.", "cubic_cell_side_angstrom": 14.402, "positions_angstrom": {"P": [[11.31, 9.39, 7.52], [3.73, 2.2, 12.13], [13.07, 13.39, 13.05], [11.71, 12.64, 6.0], [2.78, 7.64, 3.4], [9.49, 7.24, 4.18], [8.68, 13.66, 5.89], [1.27, 13.83, 0.69]], "Se": [[6.99, 0.54, 9.16], [9.4, 10.0, 10.3], [1.17, 6.77, 11.53], [10.05, 12.47, 4.4], [4.65, 3.09, 2.83], [6.55, 11.72, 8.28], [4.76, 12.99, 0.02], [5.4, 13.37, 12.16], [4.14, 10.66, 10.46], [7.97, 5.97, 8.34], [5.66, 10.79, 3.11], [7.49, 9.68, 8.83], [5.87, 6.88, 4.21], [0.93, 7.35, 4.68], [13.58, 0.23, 0.52], [13.17, 11.57, 9.81], [3.26, 14.2, 3.71], [0.96, 9.13, 11.49], [8.65, 14.24, 10.68], [10.83, 13.98, 13.19], [2.56, 1.37, 0.97], [10.54, 11.52, 7.66], [5.69, 1.21, 5.6], [1.98, 1.21, 5.26], [7.86, 5.6, 4.27], [13.4, 11.32, 5.39], [6.34, 14.02, 1.41], [3.69, 8.96, 8.77], [14.38, 1.75, 4.31], [11.24, 3.06, 4.37], [10.41, 0.47, 2.93], [12.19, 9.29, 5.4], [4.91, 5.81, 12.68], [10.59, 0.18, 9.4], [13.79, 8.38, 0.37], [2.08, 9.91, 7.39], [5.47, 9.22, 11.66], [11.79, 6.05, 13.78], [2.84, 3.62, 10.53], [2.54, 6.15, 1.68], [8.26, 2.87, 1.57], [13.14, 9.35, 8.92], [10.67, 6.39, 5.98], [7.98, 5.08, 0.95], [2.15, 4.38, 6.87], [8.24, 9.76, 13.56], [7.4, 12.08, 2.28], [3.45, 13.19, 7.52], [12.67, 2.35, 11.64], [13.8, 4.08, 1.35], [14.34, 9.75, 2.19], [13.8, 0.32, 11.31], [8.44, 9.08, 4.97], [5.26, 9.38, 1.23], [5.4, 3.44, 5.14], [7.92, 0.87, 4.43], [13.57, 5.82, 10.87], [6.47, 8.27, 6.01], [1.61, 12.33, 13.64], [0.65, 3.86, 3.26], [2.29, 9.66, 2.46], [1.92, 2.57, 13.48], [0.95, 12.29, 9.98], [13.44, 9.55, 12.78], [4.7, 5.12, 1.71], [9.99, 6.34, 9.61], [12.28, 5.13, 4.78], [11.24, 2.37, 9.69], [8.33, 5.01, 12.98], [1.28, 13.75, 8.07], [2.02, 6.66, 6.7], [10.39, 12.56, 0.63], [7.96, 3.77, 7.73], [3.55, 0.06, 11.29], [7.33, 8.38, 0.87], [3.17, 11.42, 5.96], [5.63, 2.59, 12.92], [1.56, 12.92, 2.78], [6.72, 2.8, 9.58], [12.39, 0.16, 6.46], [13.4, 5.64, 8.5], [10.39, 10.31, 14.3], [6.87, 12.24, 5.97], [3.96, 7.94, 13.01], [11.98, 5.71, 1.69], [14.37, 3.7, 7.78], [9.19, 7.83, 11.24], [10.64, 2.67, 2.02], [10.53, 4.22, 12.99], [4.57, 5.2, 10.45]]}}, "density": {"method": "The volume that VASP's r²SCAN+rVV10 gave after the learned potential's quench.", "known_error": "It was about 4% under the measured density in 32 chalcogenide glasses and films.", "g_per_cm3": 4.09}, "thermal_conductivity": {"method": "Calculated by the harmonic theory of Allen and Feldman, in r²SCAN+rVV10 without spin, by our plane-wave PAW DFT code. That relaxed the cell's atoms again at its volume, to 0.003 eV/Å, and found its force constants by perturbation theory, at 300 eV and Γ. They were interpolated to 4×4×4 wavevectors, with the long-ranged forces of the Born charges. A mode's diffusivity sums its couplings to the others by the heat flux, and we gave that sum's delta function a Gaussian's standard deviation of 0.36 meV, which is four spacings of the lower half of the modes. The modes have Bose–Einstein statistics, and the structure is frozen at every temperature. Anharmonicity, the long free paths of sound waves, any electrons' heat and a film's interfaces are left out.", "known_error": "It usually reads low, and it failed its check on changes. For about 35 chalcogenide glasses and films at room temperature, it gave a median of about 0.75 of the measured value, and 0.6 to 1.15 for eight in ten. Most bulk selenides read about 0.7, as did Ge₂Sb₂Te₅, the best-measured film, while one laboratory's films and two Te-rich glasses mostly read high. It followed the changes among bulk Ge–Ga–Se glasses, but among like tellurides it did worse than assuming none. Other temperatures are unchecked, and many such glasses soften or crystallise below 600 K.", "at_300_k_w_per_m_k": 0.123, "along_x_y_and_z_at_300_k_w_per_m_k": [0.116, 0.136, 0.117], "by_temperature_w_per_m_k": {"100 K": 0.115, "150 K": 0.12, "200 K": 0.122, "250 K": 0.123, "300 K": 0.123, "400 K": 0.124, "500 K": 0.124, "600 K": 0.124}}, "dielectric_response": {"method": "Perturbation theory in r²SCAN+rVV10 by our DFT code, on one shifted k-point, with the ions' part from the harmonic modes at Γ. One soft mode can dominate that part in a cell.", "known_error": "These weren't checked against measurements, and defect levels in a quenched cell's gap can inflate them. In 99 chalcogenide cells the electronic constant was a median 6% above that of a method in VASP, and the static one 9%.", "electronic_dielectric_constant": 7.33, "static_dielectric_constant": 9.02, "mean_born_charges_e": {"P": 1.57, "Se": -0.14}}, "run_times": ["r²SCAN+rVV10 relaxation, perturbation theory with a field and Allen–Feldman sums in our DFT code (98 atoms): 976 s on 16 vCPUs (AMD EPYC)."]}